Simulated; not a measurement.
{"formula": "La2(CN2)3", "space_group": "C2/m", "property": "lattice thermal conductivity", "of": {"temperature_K": 600}, "method": {"name": "the phonons' Boltzmann equation with three-phonon, four-phonon and isotope scattering, and wave-like tunnelling between branches, on forces from r²SCAN", "program": "The DFT code, phono3py 4.13 and FourPhonon 1.3, with our own scripts for the force constants", "known_error": "In our tests near 300 K, some in PBEsol, crystals that were too anharmonic for this method or had imaginary modes came out at 0.3 to 4 times the measured value."}, "notes": ["The crystal is taken as perfectly ordered, and any mixing of its elements on one kind of site, as in a solid solution, would usually lower the conductivity, and greatly if their masses differ widely.", "Wavevectors q are in the reciprocal axes of the conventional cell.", "The remaining notes are on the crystal's structure and ground state.", "The gap in r²SCAN is typically 20 to 30% too narrow, by our tests."], "caution": "Some of these results are doubtful; see the notes after them.", "values": {"conductivity_W_per_m_K": null}, "structure": {"cell": {"a": 15.159, "b": 4.085, "c": 5.368, "beta": 96.68}, "sites": [["La", "4i", 0.1352, 0, 0.5746], ["C", "2a", 0, 0, 0], ["C", "4i", 0.328, 0, 0.9052], ["N", "4i", 0.0103, 0, 0.2297], ["N", "4i", 0.3114, 0, 0.6735], ["N", "4i", 0.3415, 0, 0.1324]], "relaxed_in": "r²SCAN", "starting_structure": "a calculated one, made by putting other elements into a structure from the Materials Project or the Crystallography Open Database and relaxing it with the learned potential PET-OMat"}, "ground_state": {"method": "r²SCAN", "program": "dft", "energy_above_hull_meV_per_atom": 0, "magnetic_order": "none"}, "notes_on_the_results": {"notes": ["The conductivity isn't settled, since the calculation gives its phonons a mean width of 8.9% of their frequencies, which is too wide for the method, whose limit is 8%. That width may be the method's error, since the crystal has stiff bonds, with phonons up to 2219 cm⁻¹, and where such bonds swing, as in a molecular ion, this method can overstate four-phonon scattering. Without four-phonon scattering, whose calculated rates are unsure once they are so high, the mean width would be 2.7%. The fitted force constants give no imaginary phonon.", "The solution itself came to 2.44 W/(m K), as a mean over directions. That and the figures below may be far off, and count as no values. In our tests, crystals that were too anharmonic mostly came out at 0.4 to 0.9 times their measured conductivities, but CuI at 4 times. The force constants were fitted to the forces in 128 randomly displaced supercells, with Born charges found by perturbation theory with r²SCAN.", "By direction, the solution came to 1.59 W/(m K) along a, 1.95 along b and 3.72 along c.", "The heat capacity is 2.29 MJ/(m³ K). In displacements as large as classical thermal motion's, the cubic forces are 22% of the harmonic ones. The strongest bonds set that figure, which says little of a loosely held atom. Over all the modes, most of which carry little heat, the phonons' widths are on average 8.9% of their frequencies, and would be 2.7% without four-phonon scattering. Four-phonon collisions make 30% of the scattering of those that carry the heat.", "Half of the heat is carried by phonons below 58 cm⁻¹, and nine tenths below 140, in a spectrum that reaches 2219 and whose widest gap runs from 1338 to 2007. Half is carried by free paths of over 13 nm, in modes that hold 1.1% of the heat capacity. Half is carried by phonons that are faster than 2.8 km/s, and half by those that live longer than 3.9 ps. These medians follow whichever modes still carry the heat, so more scattering can raise them. Those figures are of the mean over directions. In the worst one, half of the heat is carried by modes that hold 0.51% of the heat capacity, and the carriers' velocities have a median component that way of 1.9 km/s, and their lifetimes a median of 4.6 ps. In the best, those are 0.73%, 2.7 km/s and 3.6 ps.", "By frequency, in steps of 25 cm⁻¹ from zero, the shares of the heat are 9, 29, 28, 15, 5, 4, 2, 1 and 1%, with 5% above 225. By branch, counted from the lowest at each wavevector, the first 6 carry 22, 29, 22, 8, 6 and 3%, and the other 27 together 10%.", "These are the 8 modes with the largest shares of the heat on this mesh of 858 wavevectors, each with its number of equivalent wavevectors, its frequency, speed and lifetime, and their joint share: branch 3 at q = (0, 1/13, 1/11), ×4, 52 cm⁻¹, 7.0 km/s, 6.0 ps, 2.6%; branch 3 at q = (0, 1/13, 0), ×2, 31 cm⁻¹, 4.9 km/s, 19 ps, 2.3%; branch 3 at q = (0, 0, 1/11), ×2, 47 cm⁻¹, 8.2 km/s, 7.0 ps, 2.1%; branch 3 at q = (1/3, 1/13, 0), ×4, 50 cm⁻¹, 5.0 km/s, 7.7 ps, 1.9%; branch 3 at q = (1/3, 0, 0), ×2, 41 cm⁻¹, 5.4 km/s, 8.9 ps, 1.7%; branch 2 at q = (0, 1/13, 0), ×2, 16 cm⁻¹, 2.5 km/s, 42 ps, 1.4%; branch 2 at q = (1/3, 1/13, −1/11), ×4, 36 cm⁻¹, 3.8 km/s, 10 ps, 1.3%; branch 3 at q = (1/3, 0, −1/11), ×2, 47 cm⁻¹, 5.9 km/s, 6.7 ps, 1.2%. The modes nearest Γ also stand for the longer waves that the mesh misses, so their shares, and those of the lowest frequencies, depend on the mesh. The four-phonon rates are sampled at random, so the lifetime and share of a mode that is scattered mostly that way can be far off.", "It would be 56% higher without four-phonon scattering, the same with one isotope of each element, and the same by relaxation times, which treat every collision as resisting the flow. Tunnelling between modes gives 18% of it, or 0.43 W/(m K), which is left out of the shares of the heat above. Our own correction for the longest sound waves, which phono3py's mesh samples poorly, gives 10% of the conductivity. In grains of 100 nm, whose walls scatter every phonon, it is 2.08 W/(m K), or 85% as much. That includes 0.43 W/(m K) of tunnelling, which was calculated again with the walls' scattering added to the modes' widths. Of the heat in those grains, tunnelling aside, half is carried below 66 cm⁻¹ and nine tenths below 154, and the lowest three branches carry 69%. With tunnelling, the conductivity within such a grain is 1.35 W/(m K) along a, 1.59 along b and 3.25 along c. Tunnelling isn't calculated again for the mean values without four-phonon scattering and with one isotope of each element, but is held at 0.43 W/(m K).", "By the fitted force constants, the lowest optical mode at Γ is 77 cm⁻¹, moving the atoms mostly along b, with 89% of its kinetic energy on La; and the lowest mode of the waves that double the cell, at the zone-boundary point q = (1, 0, 0), is 36 cm⁻¹, moving the atoms mostly along c, with 72% of its kinetic energy on La and 21% on N. Under 40 cm⁻¹ the fit can be off by tens of cm⁻¹, and can hide a weak instability. A mode can be low because its atoms are heavy, so these shares needn't show which atom is held most loosely.", "At 600 K its phonons are strongly damped. Heat then also shifts their frequencies, which is left out, and can change the value by a third or more. The widths and the four-phonon share may be too high, and the conductivity too low, since the crystal has stiff bonds, with phonons up to 2219 cm⁻¹, and where such bonds swing, as in a molecular ion, this method can overstate four-phonon scattering.", "A separate calculation of its harmonic spectrum, by frozen waves, found no imaginary mode at its own wavevectors.", "The remaining notes are on the crystal's structure and ground state.", "Learned potentials relaxed some other structures of this formula and put them higher, and DFT didn't calculate them, so one may still be lower."]}, "run_times": {"this_property": ["Drawing of randomly displaced supercells: 2 s on 4 vCPUs (AMD EPYC).", "r²SCAN single point, 76 runs: from 10 s (33 atoms, 2×2×2 k-mesh) to 28 s (44 atoms, 9 k-points) on 4 vCPUs (AMD EPYC), summing to 21 min.", "r²SCAN single point, 56 runs: from 6 s (55 atoms, 6 k-points) to 14 s (55 atoms, 2×2×2 k-mesh) on 16 vCPUs (AMD EPYC), summing to 8.9 min.", "r²SCAN DFPT permittivity and Born charges with their ground state (11 atoms, 64 k-points, further k-points of its own for the field's response): 51 s on 4 vCPUs (Intel Xeon Platinum 8375C).", "phono3py and FourPhonon, phonon Boltzmann transport with three-phonon scattering and randomly sampled four-phonon processes, after a fit of force constants to given forces (11 atoms, 858 three-phonon q-points): 6.2 min on 16 vCPUs (AMD EPYC).", "Together these used 5.5 vCPU-hours."]}}